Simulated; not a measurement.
{"formula": "MgAl2", "space_group": "P6_3/mmc", "property": "electric field gradients and quadrupole couplings", "method": {"name": "r²SCAN", "program": "dft", "known_error": "In our tests on 74 crystals, 83 quadrupole couplings of various elements lay typically 10% from the measured ones, and within 25% four times in five, though small ones can be far off."}, "notes": ["The gradients are for atoms at rest. Vzz is the tensor's principal value of largest size. A coupling is the size of eQVzz/h, for the isotope's tabulated quadrupole moment Q (Stone, IAEA, INDC(NDS)-0833, 2021). A site's number counts its element's sites in the structure's order."], "caution": "Some of these results are doubtful; see the notes after them.", "values": {"sites": {"Mg": {"Vzz_1e21_V_per_m2": -0.18, "asymmetry": 0.0, "isotope": "25Mg", "quadrupole_coupling_size_MHz": 0.844, "highest_NQR_line_MHz": 0.253}, "Al1": {"Vzz_1e21_V_per_m2": -0.8, "asymmetry": 0.0, "Vzz_axis": "along c", "isotope": "27Al", "quadrupole_coupling_size_MHz": 2.84, "highest_NQR_line_MHz": 0.853}, "Al2": {"Vzz_1e21_V_per_m2": -0.72, "asymmetry": 0.04, "Vzz_axis": "at right angles to c", "isotope": "27Al", "quadrupole_coupling_size_MHz": 2.55, "highest_NQR_line_MHz": 0.764}}}, "structure": {"cell": {"a": 5.412, "c": 8.681}, "sites": [["Mg", "4f", "1/3", "2/3", 0.0652], ["Al", "2a", 0, 0, 0], ["Al", "6h", 0.8294, 0.6588, 0.25]], "relaxed_in": "r²SCAN", "starting_structure": "a calculated one from the Alexandria database"}, "ground_state": {"method": "r²SCAN", "program": "dft", "energy_above_hull_meV_per_atom": 0, "magnetic_order": "none"}, "notes_on_the_results": {"notes": ["At Al2, a coarser mesh of k-points changes the gradient by 8%.", "By Löwdin's projections, Al1's p orbital along the axis of Vzz holds 0.72 electrons, and the two across it 0.93 each on average; Al2's p orbital along the axis of Vzz holds 0.73 electrons, and the two across it 0.92 each on average. These counts move charge from anions to cations, so they compare only between sites with like neighbours, and to about 0.03 electron. In our tests such counts followed large changes of a gradient, but not always those of about 10%.", "At Mg, a coarser mesh of k-points may change the gradient by up to a quarter, or by 0.04 × 10²¹ V/m² where it is small."]}, "run_times": {"this_property": ["r²SCAN single point with electric field gradients (12 atoms, 1,152 k-points): 9 s on 16 vCPUs (Intel Xeon).", "r²SCAN single point with electric field gradients (12 atoms, 486 k-points): 13 s on 4 vCPUs (Intel Xeon).", "r²SCAN single point (12 atoms, 486 k-points): 19 s on 4 vCPUs (Intel Xeon).", "Together these used 4.5 vCPU-minutes."]}}